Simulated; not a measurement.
{"formula": "VN", "space_group": "Fm-3m", "property": "sound speeds, the Debye temperature, and rough estimates of the thermal conductivity", "method": {"name": "Christoffel's equation for sound, starting from the crystal as relaxed in LAK", "program": "VASP 6.6.1", "in_general": "The elastic constants, from strained cells in the ground state's own method, give the speeds and the Debye temperature. Cahill's model gives the conductivity of a glass, and Slack's formula a rough one for the crystal, with no scattering calculated and the anharmonicity guessed from Poisson's ratio. In our test on 51 measured crystals, with r²SCAN's elastic constants, Slack's was typically off by a factor of 2.6, either way. The ground state's own program gives the stresses. Our own scripts fit the elastic constants to them, and apply the published formulas."}, "structure": {"cell": {"a": 4.2}, "sites": [["V", "4a", 0, 0, 0], ["N", "4b", 0.5, 0.5, 0.5]], "relaxed_in": "LAK", "starting_structure": "a measured one from the Crystallography Open Database"}, "values": {"longitudinal_sound_speed_of_a_polycrystal_in_km/s": null, "shear_sound_speed_of_a_polycrystal_in_km/s": null, "Debye_mean_of_the_sound_speeds_in_km/s": null, "highest_sound_speed_in_any_direction_in_km/s": null, "lowest_sound_speed_in_any_direction_in_km/s": null, "acoustic_impedance_of_a_polycrystal_in_MRayl": null, "Debye_temperature_from_the_elastic_constants_in_K": null, "least_lattice_thermal_conductivity_at_300_K_by_Cahill's_model_in_W/(m_K)": null, "lattice_thermal_conductivity_at_300_K_by_Slack's_formula_in_W/(m_K)": null}, "notes_on_the_results": {"notes": ["Sound, from the elastic constants by VASP's LAK: not settled. The energy jumps in a strained cell, as it does where the electrons end in another state, so the stresses give no reliable elastic constants."]}, "run_times": {"this_calculation": ["The learned potential PET-OMat, finite-difference Hessian to precondition DFT's relaxation, 7 runs (8 atoms): 9 to 10 s each on 4 vCPUs (Intel Xeon), summing to 69 s.", "VASP, LAK relaxation in a fixed cell for the elastic constants, 7 runs (8 atoms, 4,416 k-points, spin-polarised): from 48 min (5 steps) to 3.1 h (6 steps) on 32 vCPUs, summing to 14 h.", "VASP, LAK single point for the elastic constants (8 atoms, 4,416 k-points, spin-polarised): 58 min on 16 vCPUs (Intel Xeon).", "Together these used 453 vCPU-hours."]}}